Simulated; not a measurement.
{"formula": "FeAu2ScO6", "space_group": "C2/c", "property": "magnetic ground state among collinear orders", "method": {"name": "r²SCAN+U (U = 2.5 eV on Fe)", "program": "dft", "known_error": "On oxides and halides with a U in our tests, it told rightly whether a magnet has a net moment or is an antiferromagnet in 158 of 184, missed measured ordered moments by 0.3 μB on average, and gave an order to 10 of 11 that really have none. Its competing phases and elements may have used any of our builds. Put on one zero, their energies agreed within 0.13 meV per atom in nine of ten, but about one magnetic run in fifty ended in another state."}, "notes": ["The moments are spins alone, and a site's is that within a sphere whose radius is about 0.4 of its atom's shortest bond.", "A label such as O1 counts that element's sites, in the structure's order.", "The values with spin–orbit coupling rest on a further run, with no atom moved and the spins started along c. All the others leave it out.", "In our tests on oxides, the gap in r²SCAN with a U missed measured ones by 0.5 eV on average, and was about as often too wide as too narrow."], "caution": "Some of these results are doubtful; see the notes after them.", "structure": {"cell": {"a": 11.655, "b": 7.42, "c": 5.869, "beta": 104.79}, "sites": [["Fe", "4e", 0, 0.1897, 0.25], ["Au", "8f", 0.243, 0.1354, 0.7395], ["Sc", "4e", 0, 0.6251, 0.25], ["O", "8f", 0.0743, 0.1859, 0.585], ["O", "8f", 0.0869, 0.413, 0.1261], ["O", "8f", 0.1776, 0.1169, 0.2182]], "relaxed_in": "r²SCAN+U (U = 2.5 eV on Fe)", "starting_structure": "a calculated one from the Alexandria database"}, "values": {"magnetic_order": "antiferromagnetic", "kind_of_order_is_decided_in_this_method": true, "net_moment_μB_per_formula_unit": 0.0, "site_moments_μB": {"Fe": [3.9, -3.9], "O1": [0.1, -0.1], "O2": [0.09, -0.09], "O3": [0.06, -0.06]}, "with_spin_orbit": {"sizes_of_spin_moments_μB": {"Fe": 3.9}}, "without_it_on_the_same_k_points": {"sizes_of_spin_moments_μB": {"Fe": 3.9}}, "list_of_orders": [{"order": "the ground state's order (spins opposed in all of the Fe–Fe pairs at 4.07 Å, all at 5.46 Å, none at 5.87 Å, all at 5.89 Å and none at 6.91 Å)", "energy_meV_per_magnetic_atom": -7.4}, {"order": "spins opposed in all of the Fe–Fe pairs at 4.07 Å, none at 5.46 Å, none at 5.87 Å, half at 5.89 Å and half at 6.91 Å", "energy_meV_per_magnetic_atom": -6.9}, {"order": "spins opposed in half of the Fe–Fe pairs at 4.07 Å, half at 5.46 Å, all at 5.87 Å, all at 5.89 Å and half at 6.91 Å", "energy_meV_per_magnetic_atom": -5.6}, {"order": "spins opposed in all of the Fe–Fe pairs at 4.07 Å, all at 5.46 Å, none at 5.87 Å, none at 5.89 Å and all at 6.91 Å", "energy_meV_per_magnetic_atom": -5.0}, {"order": "parallel spins", "energy_meV_per_magnetic_atom": 0}]}, "ground_state": {"method": "r²SCAN+U", "program": "dft", "energy_above_hull_meV_per_atom": 133}, "notes_on_the_results": {"notes": ["By their coarse meshes of k-points, the list's energies can be several meV off.", "Spins are opposed in all of the Fe–Fe pairs at 4.07 Å and in all at 5.46 Å. The spins form alternating (001) layers, 2.8 Å apart.", "This is the lowest state found from 11 collinear starts. The list's distances and energies, per Fe, are from rougher runs with fewer k-points, on the structure relaxed from parallel spins. With the full k-points, and relaxed only where that promised a gain, this state lies 7.4 meV per Fe below parallel spins. Relaxing this order promised next to no gain, so its structure is the one to which the parallel start relaxed. The list leaves out further states, from −4.7 up."]}}